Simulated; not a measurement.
{"formula": "AgAu4", "space_group": "C2/m", "property": "optical response and colour of a metal", "method": {"name": "r²SCAN", "program": "dft", "known_error": "In our tests on 21 metals, its reflectance near 633 nm missed the measured one by 4 percentage points in the median, but by 19 to 28 in copper, TiN and AuAl₂, and in an earlier test by 38 in VN."}, "notes": ["The spectrum is that of independent particles, without local fields or spin–orbit coupling. The free electrons' damping isn't calculated, but taken as 0.1 eV. The transitions between bands are smeared by 0.1 eV, and their lifetimes, which would smooth peaks and dips, are left out.", "A reflectance is a flat surface's at normal incidence, and the colour is that of its mirror reflection in daylight. They and ε are means over polarisations. The film is free-standing and has that mean ε, and the sunlight is AM1.5G. The sphere is far smaller than the wavelength, and a value for a range is a mean over photon energy.", "r²SCAN puts the filled d bands of Ag and Au too high, so any transitions from them begin too low, in a true metal by some tenths of an eV.", "The lowest plasmon is taken as the first energy at which ε₁ rises through zero with an ε₂ under 2, or under 5 if that zero is sharp.", "The remaining notes are on the crystal's structure and ground state.", "Another structure of this formula, one from Alexandria in space group I4/m, lies 5 meV per atom below the crystal."], "structure": {"cell": {"a": 9.65, "b": 2.909, "c": 7.115, "beta": 118.94}, "sites": [["Ag", "2a", 0, 0, 0], ["Au", "4i", 0.1995, 0, 0.8019], ["Au", "4i", 0.3989, 0, 0.5994]], "relaxed_in": "r²SCAN", "starting_structure": "a calculated one from the Alexandria database"}, "values": {"unscreened_plasma_energy_of_free_electrons_eV": 8.31, "least_unscreened_plasma_energy_over_polarisations_eV": 7.86, "polarisation_of_plasmon_and_onset": "in the direction in which the crystal conducts best", "lowest_plasmon_eV": null, "interband_onset_eV": null, "reflectance_percent": {"450 nm": 42, "550 nm": 66, "633 nm": 93, "650 nm": 93}, "permittivity_at_633_nm": {"ε1": -12, "ε2": 1.9}, "interband_ε2": {"0.5 eV": 67, "0.75 eV": 17, "1 eV": 6.3, "1.25 eV": 3.1, "1.5 eV": 1.8, "2 eV": 0.95, "3 eV": 7.0, "5 eV": 4.4}, "plasmonic_quality_−ε1/ε2_at_633_nm": 6.6, "colour_CIELAB": {"L*": 87, "a*": 14, "b*": 27, "C*": 31}, "sunlight_absorbed_by_an_opaque_piece_percent": 19, "daylight_through_a_10_nm_film_percent": 63, "width_of_hyperbolic_range_eV": 0.0, "absorption_of_a_small_sphere_in_water_um2_per_um3": {"400 to 700 nm": 35, "700 to 1350 nm": 0.75}, "mean_interband_ε2_from_800_to_2500_nm": 13}, "ground_state": {"method": "r²SCAN", "program": "dft", "energy_above_hull_meV_per_atom": 9, "magnetic_order": "none"}, "notes_on_the_results": {"notes": ["The free electrons' plasma energy is 8.31 eV (8.8 along b, 8.3 at 4° from a and 7.9 nearly perpendicular to the ab plane). The plasmon is given for light polarised in the direction in which the crystal conducts best. That polarisation's ε₁ first rises through zero at 5.36 eV, but with an ε₂ of 4.0 that is too damped to count as a plasmon. With such a loss a zero counts only if its width is under a fifth of its energy, and this one's width is 5.31 eV. That polarisation has no plasmon up to 24 eV.", "Up to 8 eV, the mean ε₂ of the transitions between bands has a local peak of 7.7 at 3.4 eV. For light polarised in the direction in which the crystal conducts best, the ε₂ of the transitions between bands is already over 1 at 0.3 eV, the lowest energy that is looked at, so no onset is given. But it falls under 1 higher up. Counting only energies below 5 eV, it stays there longest from 1.00 eV, and that stretch ends at 2.13 eV.", "At 633 nm, depending on the polarisation, the reflectance runs from 92 to 94%, a contrast of 2 points.", "Between 0.5 and 5 eV, a small sphere of it in water absorbs with its most prominent peak at 2.27 eV, where its cross-section for each volume is 69 μm² per μm³ and ε is −4.1 + 3.3i for the polarisation that absorbs most. The sphere's plasmon needs ε₁ near −3.5 and a small ε₂."]}, "run_times": {"this_property": ["r²SCAN single point with independent-particle optics (5 atoms, 735 k-points, 77 bands, k·p interpolation between the k-points): 2.2 min on 4 vCPUs (Intel Xeon)."]}}